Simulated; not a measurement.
{"formula": "ScB2", "space_group": "P6/mmm", "property": "relaxed structure and ground state", "method": {"name": "PBE", "program": "dft", "in_general": "The crystal is relaxed with density functional theory in a plane-wave PAW code, using PBE, a GGA functional, with spin. DFT starts from a learned potential's guess (PET-MAD or PET-OMat) where that lies near the starting structure, and from the starting structure too where the guess goes far. A few collinear magnetic orders are tried wherever a moment survives, and the relaxation keeps the starting symmetry unless such an order lowers it. All this is at 0 K, for perfectly ordered crystals, without zero-point energy, spin–orbit coupling, a Hubbard U or long-range dispersion forces."}, "structure": {"cell": {"a": 3.142, "c": 3.525}, "sites": [["Sc", "1a", 0, 0, 0], ["B", "2d", "1/3", "2/3", 0.5]], "relaxed_in": "PBE", "starting_structure": "a measured one from the Crystallography Open Database", "before_relaxation": {"space_group": "P6/mmm", "cell": {"a": 3.15, "c": 3.52}, "sites": [["Sc", "1a", 0, 0, 0], ["B", "2d", "1/3", "2/3", 0.5]]}}, "values": {"volume_Å3_per_atom": 10.04, "density_g_per_cm3": 3.67, "formation_energy_eV_per_atom": -0.843, "band_gap_eV": 0.0, "magnetic_order": "none"}, "measured": ["Measured at an unlisted temperature: a = 3.150 Å and c = 3.520 Å (Inorganic Materials (USSR) 3, 1304, 1967; COD 1510831). The relaxed volume is 0.4% smaller."], "notes_on_the_results": {"notes": ["Relaxed ScB₂: space group P6/mmm, 3 atoms in the primitive cell, 10.04 Å³ per atom, 3.67 g/cm³", "Neighbours: Sc has 12 B at 2.53 Å and 8 Sc (6 at 3.14 and 2 at 3.52 Å). B has 3 B at 1.81 Å and 6 Sc at 2.53 Å.", "Formation energy: −0.843 eV per atom, from hcp Sc (space group P6_3/mmc) and α-rhombohedral B (space group R-3m).", "Magnetism: no moments. No lower state came from starting with parallel spins.", "Band gap (PBE): none, so it is a metal. The density of states at the Fermi level, averaged over about 0.1 eV, is 0.32 per eV per atom."]}, "run_times": {"this_calculation": ["PBE single point, 4 runs (3 atoms): from 1 s (1,210 k-points, light settings) to 3 s (1,210 k-points, spin-polarised, light settings) on 4 vCPUs, summing to 7 s.", "PBE relaxation, 2 runs (3 atoms, 5 steps): 3 s (1,584 k-points) and 16 s (8,379 k-points) on 4 vCPUs.", "PBE single point with band energies (3 atoms, 1,617 k-points, bands at 500 k-points): 2 s on 4 vCPUs (AMD EPYC).", "Together these used 1.9 vCPU-minutes."]}}